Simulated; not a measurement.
{"formula": "Ca3AsN", "space_group": "Pnma", "property": "point defect", "of": {"defect": "As on N's site"}, "method": {"name": "r²SCAN supercell at one k-point, searched from several starting structures in PBEsol, corrected for its size, and set against HSE06's band edges", "program": "VASP 6.6.1, with our DFT code for the band edges and the permittivity, and pydefect 0.10.1 for the correction"}, "notes": ["Charges from +2 to −2 were calculated, in a supercell of 60 atoms whose images lie 9.5 Å apart. There, at one mean-value k-point, away from Γ, VASP relaxed 15 defect structures with PBEsol, and then, with r²SCAN, the best at each charge that the defect held. A relaxation stops, often at its first step in the second functional, once it is predicted to gain under 4 meV more in the first or 8 meV in the second, and that gain is counted. One that runs out of steps may have up to 50 meV left. The size correction (after Kumagai and Oba) uses a static permittivity of 23 to 26 by axis.", "An electron that might trap itself beside it wasn't sought. Only the nearest neighbours are listed, so longer bonds may be left out.", "The remaining notes are on the crystal's structure and ground state.", "The gap in r²SCAN is typically 20 to 30% too narrow, by our tests."], "caution": "Some of these results are doubtful; see the notes after them.", "values": {"stable_charges": null, "transition_levels": null, "formation_energy_with_fermi_level_at_valence_band_top_eV": null, "formation_energy_with_fermi_level_in_mid_gap_eV": null}, "structure": {"cell": {"a": 6.699, "b": 9.502, "c": 6.701}, "sites": [["Ca", "4c", 0.0062, 0.25, 0.0396], ["Ca", "8d", 0.2186, 0.0204, 0.7186], ["As", "4c", 0.4834, 0.25, -0.0019], ["N", "4a", 0, 0, 0]], "relaxed_in": "r²SCAN", "starting_structure": "a measured one from the Crystallography Open Database"}, "ground_state": {"method": "r²SCAN", "program": "our DFT code", "energy_above_hull_meV_per_atom": 0, "magnetic_order": "none"}, "notes_on_the_results": {"notes": ["The band edges are HSE06's, by our DFT code, 1.7 eV apart. Aligned by the mean electrostatic potential, HSE06's valence-band top lies 0.32 eV below r²SCAN's, and its conduction-band bottom 0.13 eV above r²SCAN's, whose gap is 1.25 eV with the supercell's settings. Unless it is said below, a deep level stays put while those edges move, so its depth changes by that edge's shift.", "The defect's levels aren't settled, since at a charge of +2 the whole cell rearranged. Started from the same rearrangement, the perfect supercell gains nothing that matters in PBEsol, so the rearrangement is the defect's own, and reaches too far for this cell.", "The study goes on without counting those runs of the defect, so none of the numbers below is settled. That leaves no calculated state at a charge of +2, though one there may be stable. It may lie far lower, so any formation energy below may be far too high, and any charge beyond those that were calculated is a guess. The states that are counted give no level in the gap.", "At a charge of 0, it has 6 Ca at 2.66 Å, where N had 6 Ca at 2.39 Å.", "Formation energy, not settled: 2.37 eV with the Fermi level in mid-gap (2.37 eV at the valence-band top and 2.37 eV at the conduction-band bottom), under the conditions of growth that favour the defect most, with chemical potentials, counted from the elements at 0 K, of −2.92 eV for As and −2.52 eV for N, in equilibrium with solid Ca₃As₂ from our own calculations. Under the conditions that favour it least, it costs 1.32 eV more.", "At a charge of +2 at least one starting structure didn't settle, or rearranged the whole cell, and is left out.", "These further numbers aren't settled. A state at a charge of +2 isn't counted, since the whole cell rearranged. If it is counted, then by r²SCAN's own states, at +2 and 0, the uncounted state at a charge of +2 misses being stable by 0.48 eV."], "on_the_method": {"known_error": "This sort of defect wasn't checked systematically, but donors' levels deeper than 0.1 eV were 0.4 eV from measured ones on average, and anion vacancies' 0.6 eV; formation energies were 0.5 eV off for Schottky and Frenkel pairs, nearly all in halides, and a like calculation of neutral oxygen vacancies was 0.8 eV off."}}, "run_times": {"this_property": ["Our DFT code, r²SCAN single point (20 atoms, 24 k-points): 12 s on 4 vCPUs (Intel Xeon).", "Our DFT code, HSE06 single point (20 atoms, 32 k-points): 69 s on 32 vCPUs (Intel Xeon).", "Our DFT code, r²SCAN single point with band energies (20 atoms, 54 k-points, bands at 4 k-points): 23 s on 4 vCPUs (Intel Xeon).", "Our DFT code, r²SCAN DFPT Γ-point phonons, permittivity and Born charges with their ground state (20 atoms, 72 k-points, further k-points of its own for the field's response): 3.4 min on 16 vCPUs (AMD EPYC).", "pydefect, finite-size charge corrections, 14 runs: 2 to 3 s each on 4 vCPUs (AMD EPYC), summing to 34 s.", "Its runs, timed or not, include those on the perfect crystal, and any on an element, but not those behind its hull of competing phases."]}}